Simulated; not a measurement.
{"formula": "Li(O2)4", "space_group": "R-3m", "property": "magnetic moments under pressure", "method": {"name": "r²SCAN+rVV10, from cells of slightly less and more volume with the shape and atoms relaxed, at 0 K", "program": "dft", "known_error": "In our tests of r²SCAN on three strongly magnetic metals, the net moment's fall with pressure was within 12% of the measured one in two of them, but three times too small in YFe₂, and in 29 crystals whose d ln m/d ln V was 1 or more, another meta-GGA found no magnetic order in half, and typically differed by a factor of two in the rest."}, "notes": ["The remaining notes are on the crystal's structure and ground state.", "r²SCAN+rVV10 can give a metal moments that are too large, or that the real one lacks, and can choose the wrong order."], "caution": "The crystal's structure or ground state is in some doubt; see the notes after the results.", "structure": {"cell": {"a": 5.662, "c": 11.282}, "sites": [["Li", "3a", 0, 0, 0], ["O", "6c", 0, 0, 0.4467], ["O", "18h", 0.1653, 0.8347, 0.7784]], "relaxed_in": "r²SCAN+rVV10", "starting_structure": "a calculated one from the Alexandria database"}, "values": {"log_moment_slope_with_log_volume": 0.21, "hydrostatic_bulk_modulus_GPa": 23.0}, "ground_state": {"method": "r²SCAN+rVV10", "program": "dft", "energy_above_hull_meV_per_atom": 43, "magnetic_order": "ferrimagnetic"}, "notes_on_the_results": {"notes": ["With 2% less and more volume (steps of 0.02 in ln V), and the shape and atoms relaxed, in the same magnetic order, the pressure changes by +0.49 and −0.43 GPa, which is a bulk modulus of 23.0 GPa. Each 1% of volume changes a by 0.38% and c by 0.24%.", "The integral of the spin density's size, which is 0.76 μB per atom, changes by −0.42% when squeezed and by +0.40% when stretched, so d ln m/d ln V is 0.21. The net moment doesn't change.", "The remaining notes are on the crystal's structure and ground state.", "The crystal's relaxation moved far from the starting structure.", "The crystal's relaxation began in space group C2/m with 9 atoms in the primitive cell, and ended within 0.03 Å of the higher symmetry of space group R-3m.", "The crystal's strongest bonds, judged by their lengths, formed chains before its relaxation, and now form a three-dimensional network.", "Learned potentials relaxed some other structures of this formula and put them higher, and DFT didn't calculate them, so one may still be lower.", "The crystal's O₂ or O₃ groups have unpaired electrons, which r²SCAN+rVV10 spreads into a band. The superoxides of K, Rb and Cs are really insulators (Kováčik et al., 2012, arXiv:1206.1423), and this crystal may well be one too."]}, "run_times": {"this_property": ["r²SCAN+rVV10 relaxation in a fixed cell, 7 runs (9 atoms, 392 k-points, spin-polarised): from 12 s (2 steps) to 30 s (5 steps) on 16 vCPUs (AMD EPYC), summing to 2.3 min."]}}